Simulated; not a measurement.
{"formula": "YCu6Si2", "space_group": "P4/mmm", "property": "relaxed structure and formation energy", "method": {"name": "r²SCAN", "program": "dft", "known_error": "On alloys and other crystals with few anions or none in our tests, it missed measured formation enthalpies by 0.05 eV per atom and volumes by 1.5% on average. Its competing phases and elements may have used any of our builds. Put on one zero, their energies agreed within 0.13 meV per atom in nine of ten, but about one magnetic run in fifty ended in another state."}, "notes": ["A learned potential took the relaxation's first steps, and DFT finished it. No distortion of lower symmetry was looked for, except any that an order of spins or orbitals brings, so the crystal may be unstable against one.", "The hull is built from a list of measured and predicted phases of these elements, in the same method. Most of those were relaxed by a learned potential and then loosely by DFT, which in a few left the potential's cell as it was.", "In our tests the cohesive energies of 22 transition metals missed by 0.4 eV per atom on average, and a compound carries its elements' errors in proportion.", "The states at the Fermi level are averaged over about 0.1 eV.", "A label such as Cu1 counts that element's sites, in the structure's order.", "The formation energy is relative to hcp Y (ferromagnetic in r²SCAN, unlike the real metal; the moments lower that metal by about 40 meV per Y atom), fcc Cu and diamond Si.", "Our list of phases has no other structure of this formula, so none was compared."], "structure": {"cell": {"a": 4.004, "c": 7.748}, "sites": [["Y", "1a", 0, 0, 0], ["Cu", "1b", 0, 0, 0.5], ["Cu", "1d", 0.5, 0.5, 0.5], ["Cu", "4i", 0, 0.5, 0.3093], ["Si", "2h", 0.5, 0.5, 0.1529]], "relaxed_in": "r²SCAN", "before_relaxation": {"source": "a calculated one from the Alexandria database", "space_group": "P4/mmm", "cell": {"a": 4.031, "c": 7.855}, "sites": [["Y", "1a", 0, 0, 0], ["Cu", "1b", 0, 0, 0.5], ["Cu", "1d", 0.5, 0.5, 0.5], ["Cu", "4i", 0, 0.5, 0.306], ["Si", "2h", 0.5, 0.5, 0.1505]]}}, "values": {"formation_energy_eV_per_atom": -0.311, "energy_above_hull_meV_per_atom": 40, "cohesive_energy_eV_per_atom": 4.4, "band_gap_eV": 0.0, "states_at_fermi_level_per_eV_per_atom": 0.33, "unenhanced_sommerfeld_coefficient_mJ_per_K2_per_mol_of_atoms": 0.77, "density_g_per_cm3": 7.04, "volume_Å3_per_atom": 13.8, "magnetic_order": "none", "dimensions_of_bonding": 3, "is_polar": false, "nearest_neighbours_Å": {"Cu–Si": 2.34, "Cu–Cu": 2.49, "Y–Si": 3.07}, "neighbours": {"Y": "8 Si at 3.07 Å and 8 Cu at 3.12 Å", "Cu1": "12 Cu (8 at 2.49 and 4 at 2.83 Å) [distorted cuboctahedron]", "Cu2": "12 Cu (8 at 2.49 and 4 at 2.83 Å) and 2 Si at 2.69 Å", "Cu3": "2 Si at 2.34 Å, 9 Cu (4 at 2.49, 4 at 2.83 and 1 at 2.96 Å) and 2 Y at 3.12 Å", "Si": "5 Cu (4 at 2.34 and 1 at 2.69 Å), 1 Si at 2.37 Å and 4 Y at 3.07 Å"}, "lowest_mixture_of_other_formulas": [{"formula": "YCu2Si2", "space_group": "I4/mmm", "share_of_atoms": 0.556, "formation_energy_eV_per_atom": -0.632, "structure_is_from": "the Materials Project"}, {"formula": "Cu", "share_of_atoms": 0.444}], "energy_above_that_mixture_meV_per_atom": 40}, "notes_on_the_results": {"notes": ["The relaxed crystal is itself among the listed phases, one from Alexandria.", "No lower state came from starting with parallel spins."]}, "run_times": {"relaxation_and_ground_state": ["The learned potential PET-MAD, first guess at the structure, which DFT may not use (9 atoms): 12 s on 4 vCPUs (AMD EPYC).", "r²SCAN single point, 5 runs (9 atoms): from 7 s (294 k-points, light settings) to 18 s (294 k-points, spin-polarised, light settings) on 4 vCPUs (AMD EPYC), summing to 66 s.", "r²SCAN relaxation (9 atoms, 294 k-points, 4 steps): 17 s on 4 vCPUs (AMD EPYC).", "r²SCAN relaxation (9 atoms, 810 k-points, 5 steps): 10 s on 16 vCPUs (AMD EPYC).", "r²SCAN single point with band energies (9 atoms, 384 k-points, bands at 160 k-points): 31 s on 4 vCPUs (AMD EPYC).", "Together these used 11 vCPU-minutes."]}}